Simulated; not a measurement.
{"formula": "Rb3Cr(OH)6", "space_group": "R-3c", "property": "altermagnetism and spin splitting", "method": {"name": "r²SCAN+U (U = 1 eV on Cr)", "program": "dft", "known_error": "Its classing of a given order agreed with a second analysis for all 137 antiferromagnets in our tests, and r²SCAN overstated the largest splitting by 40% in the one metal that we set against photoemission (Yang et al., arXiv:2405.12575)."}, "notes": ["These values belong to the calculated collinear order, which may well not be the real one, and another order would have others.", "The splittings leave out spin–orbit coupling, and are between each band and the same band of the other spin at its k-point. Bands are paired in order of energy, which understates a splitting where they cross.", "A mean splitting is over a k-mesh with points where symmetry allows no splitting, which in our tests made it typically 5% too low, and can hide most of a small one.", "The remaining notes are on the crystal's structure and ground state.", "In our tests on oxides, the gap in r²SCAN with a U missed measured ones by 0.5 eV on average, and was about as often too wide as too narrow.", "r²SCAN+U can choose the wrong magnetic order, or give one to a crystal that really has none."], "caution": "Some of these results are doubtful; see the notes after them.", "structure": {"cell": {"a": 11.123, "c": 11.375}, "sites": [["Rb", "18e", 0.3731, 0, 0.25], ["Cr", "6b", 0, 0, 0], ["O", "36f", 0.0087, 0.1506, 0.3948], ["H", "36f", 0.0552, 0.1447, 0.3255]], "relaxed_in": "r²SCAN+U (U = 1 eV on Cr)", "starting_structure": "a calculated one from the Materials Project"}, "values": {"is_altermagnet": true, "largest_spin_moment_within_a_sphere_μB": 2.49, "wave_type": "g", "mean_splitting_in_the_top_1_eV_of_filled_states_eV": 0.0, "mean_splitting_in_the_bottom_1_eV_of_empty_states_eV": 0.009, "largest_splitting_in_those_filled_states_eV": 0.001, "is_clearly_below_other_sorts_of_order": false, "best_other_order_less_best_altermagnet_meV_per_magnetic_atom": 0.0}, "ground_state": {"method": "r²SCAN+U", "program": "dft", "energy_above_hull_meV_per_atom": 0, "magnetic_order": "antiferromagnetic"}, "notes_on_the_results": {"notes": ["In the calculated order, spins are opposed in all of the Cr–Cr pairs at 5.69 Å and in all at 6.70 Å. The real crystal's pattern can be another.", "It is an altermagnet, of g-wave type. No translation or inversion takes one spin's atoms to the other's, but a twofold rotation does. So the two spins' bands are split, with a sign that changes across four surfaces through Γ. Of the orders that were searched, the best that isn't an altermagnet lies within 0.5 meV per Cr of it, which is too close to rank. That compares the best order of each sort on the structure and k-points of the search's rougher runs, and so leaves out what each gains by relaxing. An order that alternates from cell to cell is no altermagnet. For each of the 3 distinct ways to double the cell, the one that is most like this order was also run, with no atom moved from this order's own relaxed structure. The lowest of those, which alternates across the (110) planes, lies within 0.5 meV per Cr of it, which is too close to rank. The energy that is given for the best other order counts the lowest of the doubled cells too.", "The remaining notes are on the crystal's structure and ground state.", "Learned potentials relaxed some other structures of this formula and put them higher, and DFT didn't calculate them, so one may still be lower."]}, "run_times": {"this_property": ["r²SCAN+U single point, 4 runs (spin-polarised): from 12 s (32 atoms, 4×4×4 k-mesh) to 46 s (64 atoms, 32 k-points) on 16 vCPUs (AMD EPYC), summing to 2.3 min."]}}